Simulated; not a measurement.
{"material": "amorphous Si₈₆Y₁₄ oxynitride with 9% N", "family": "silicate, aluminate and oxynitride glasses", "design": {"Al": 0, "Mg": 0, "Sr": 0, "La": 0, "Y": 14, "Sc": 0, "Ta": 0, "Ti": 0, "nitrogen": 9}, "nominal_atomic_percent": {"Si": 30.21, "Y": 4.92, "O": 59.03, "N": 5.84}, "method": "A learned potential (a NEP fitted to r²SCAN) cooled 16 melts of about 400 atoms from 4115 K at 7 K/ps in LAMMPS. Anions were kept from pairing in the melts, and any percentage of N in the name is of the anions. The densities and neighbours are the potential's, at 300 K, over the 16 that stayed amorphous. The mean coordination counts the anions around a cation, which lie within 2.1 Å of Si and 3 Å of Y, or 0.1 Å more for nitrogen. The neighbours are counted in the same way. The rest are means over small cells, which the potential quenched faster. r²SCAN in the DFT code relaxed the atoms without spin, in a cell whose volume the potential had set, and HSE06 was run on the result. A gap lies between a cell's highest filled and lowest empty levels at Γ, so tail and defect states count. The formation energy is from the elements' crystals and O₂ and N₂ molecules, with no correction. The quench is many orders of magnitude faster than any real melt's, and the glass has no hydrogen or pores, so a deposited film may be denser or lighter. This composition may crystallise, unmix or lose nitrogen when it is really melted.", "check_against_measurements": {"summary": "This method's density was compared with 56 measurements on bulk silicate, aluminate and oxynitride glasses, of which 23 were new after the potential's last refit. It was 4% low on average and 11% low at worst, in the only glass with Ta, and a change between two glasses was off by 3.7% (root mean square). Only one glass had Ti, and every one with nitrogen also had Mg, Sr, Sc, Y or La. The number density is the same quantity over the known mean mass, so it has the same errors. No deposited film was compared, and nor was any gap, formation energy or coordination number.", "properties": {"density": {"bar": "met", "least_change_taken_as_resolved": "8%"}, "number density": {"bar": "met", "least_change_taken_as_resolved": "8%"}}}, "density_g_per_cm3": {"mean": 2.701, "standard_error": 0.013}, "atoms_per_nm3": {"mean": 70.39, "standard_error": 0.323}, "mean_coordination": {"mean": 4.274, "standard_error": 0.005}, "formation_energy_ev_per_atom": {"mean": -2.808, "standard_error": 0.02}, "r2scan_gap_ev": {"mean": 4.073, "standard_error": 0.117}, "hse06_gap_ev": {"mean": 5.027, "standard_error": 0.118}, "each_glass_density_g_per_cm3": [2.717, 2.716, 2.622, 2.774, 2.627, 2.685, 2.715, 2.635, 2.728, 2.783, 2.712, 2.754, 2.719, 2.679, 2.633, 2.721], "neighbours": {"Si": {"O": {"number": 3.494, "distance_angstrom": 1.631}, "N": {"number": 0.508, "distance_angstrom": 1.722}}, "Y": {"O": {"number": 5.427, "distance_angstrom": 2.358}, "N": {"number": 0.519, "distance_angstrom": 2.457}}}, "small_cells": {"asked": 6, "relaxed": 6, "with_hse06": 6, "whose_relaxation_ended_early": 0, "with_crystalline_order": 0}, "run_times": ["a learned potential's quench at 7 K/ps in LAMMPS, 4 melts to a run, 4 runs (399 to 401 atoms): 3,589 to 6,549 s each on 4 vCPUs (AMD EPYC).", "a learned potential's quench of 6 small cells in LAMMPS (80 atoms): 354 s on 4 vCPUs (AMD EPYC).", "r²SCAN relaxation, 6 runs (77 to 82 atoms): 34 to 54 s each on 16 vCPUs (Intel Xeon).", "r²SCAN single point, 6 runs (77 to 82 atoms): 6 to 10 s each on 16 vCPUs (Intel Xeon).", "HSE06 single point, 6 runs (77 to 82 atoms): 14 to 32 s each on 16 vCPUs (Intel Xeon)."]}